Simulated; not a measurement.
{"molecule": "MnMe(CO)4", "what": "How tetracarbonyl(methyl)manganese ionises, takes up an electron and breaks into ions, in the gas", "formula": "C5H3MnO4", "ligands": {"Me": "methyl", "CO": "carbonyl"}, "about": "Each species is calculated as one molecule in vacuum, in its lowest form found. Molecules are chosen to fill series, and some have never been made.", "series": ["The ions of MMe(CO)4, in the gas", "The ions of Mn(CO)4X, in the gas", "The ions of MnMe(CO)ₙ, in the gas", "Ions by the loss of Me from MMe(CO)4, in the gas", "Ions by the loss of X from Mn(CO)4X, in the gas", "Ions by the loss of Me from MnMe(CO)ₙ, in the gas", "Ions by the loss of CO from MMe(CO)4, in the gas", "Ions by the loss of CO from Mn(CO)4X, in the gas", "Ions by the loss of CO from MnMe(CO)ₙ, in the gas"], "method": {"program": "PySCF 2.15.1, with density fitting. Our own code converges most of its orbitals, by direct minimisation, moves the atoms, and does some of its sums in a faster order.", "structures": "Relaxed in ωB97X-D3(BJ) and def2-TZVP (def2-SVP on C and H past 12 atoms), with core potentials beyond Kr, and with diffuse s and p functions for an anion. Differences of its forces gave the harmonic vibrations. Hirshfeld's charges and spins rest on spherical, spin-restricted Hartree–Fock atoms in their ground configurations, with fractional fillings.", "search": "A neutral's shapes, conformers and spins were searched with the learned potential OrbMol-v2, and then with DFT. Each ion was relaxed in its likely spins, first in def2-SVP, from the neutral's structure, from forms that the potential proposed and, with up to 8 atoms, from stretched and bent ones. It's the lowest form that any start reached, even if its bonds changed. Other isomers weren't searched for, and may lie lower.", "energies": "Differences of single points on those structures, with all electrons and scalar relativity (X2C), in x2c-TZVPPall with diffuse s, p and d functions (on H, x2c-TZVPall with a diffuse s). Each electronic state is the lowest found in ωB97X-D3(BJ), and the other methods start from it. Open shells are unrestricted, and so is a singlet where that was found to lower it. The main method is ωB97M-V, whose VV10 term is added after convergence, and B2GP-PLYP is a double hybrid. Each species has the spin that is lowest in ωB97M-V, unless all three other functionals put another lower. PBE0, and r²SCAN more so, tend to spread a hole or an extra electron too widely, which makes such ions too stable. An anion counts only if it holds its electron, in ωB97M-V and at its own structure, since the energy of one that doesn't depends on the basis.", "shared_terms": "Every method's value includes the same spin–orbit shift, from two-component X2C with Boettger's screening, in a split-valence basis, with 30% exact and 70% non-collinear Slater exchange, whose spin part is scaled where a transition metal's spin would otherwise change. In tests that scaling itself lowered a state by up to 0.14 eV (2% of an ionisation energy), and which states had it isn't recorded. The shift can also miss much of a degenerate level's lowering, which matters most in small radicals of heavy metals. Adiabatic values and thresholds are for 0 K, with the same unscaled zero-point energies. Vertical ones have none. An affinity is positive where the anion lies below the neutral.", "neutrals_whose_search_was_refined_in_PBE0-D3(BJ)_in_dft": ["MnMe(CO)4", "Mn(CO)4", "CH3", "CO"]}, "checks_against_measurements": ["On 24 measured vertical ionisation energies of transition metals' compounds (d⁰ and d¹⁰ halides and oxides, metallocenes and two carbonyls), ωB97M-V is off by a mean of 0.22 eV (2.3%), which passes the limit of 5% that was set beforehand, as do its trends. It had no case like this one, so this counts as unchecked.", "On 23 measured adiabatic ionisation energies of transition metals' compounds (small oxides, carbonyls, Cp compounds and three monofluorides), ωB97M-V is off by a mean of 0.22 eV (2.9%), which passes the limit of 5% that was set beforehand, as do its trends. It had no case like this one, so this counts as unchecked.", "On 36 measured adiabatic electron affinities of transition metals' compounds (mostly oxides and carbonyls, with only two halides), ωB97M-V is off by a mean of 0.20 eV (9.8%), which passes the limit of 12% that was set beforehand, as do its trends. It had no case like this one, so this counts as unchecked.", "On 14 measured vertical detachment energies (two thirds of them of metal halides' closed-shell anions), ωB97M-V is off by a mean of 0.13 eV (2.7%), but that is too few to judge. It gave no value for 1 more. Its mean signed error is -2.0%, and its largest is 0.22 eV. Its differences between related molecules are 17% off, and 5 of the 5 that are clearly not zero have the right sign. The other methods' mean errors are PBE0-D3(BJ) 11.1% on 14, r²SCAN-D4 15.0% on 14, B2GP-PLYP-D3(BJ) 5.4% on 14, CCSD(T) 1.2% on 14.", "On 16 measured thresholds of dissociative ionisation (of halomethanes, three hydrides and three carbonyls), ωB97M-V is off by a mean of 0.25 eV (2.1%), which passes the limit of 3% that was set beforehand, as do its trends. It had no case like this one, so this counts as unchecked.", "Vertical affinities and the other thresholds have no check of their own."], "check_of_the_search": "120 of these molecules, of up to 25 atoms, were drawn at random and calculated again from other starts, with twice the search. Of 63 main-group ones, 59 kept their ionisation energies and adiabatic affinity within 0.05 eV (about 0.5% of an ionisation energy), and in 1 a value changed by over 0.2 eV or only one search found the ion. Of 57 with a transition metal, 54 kept their ionisation energies and adiabatic affinity within 0.05 eV (about 0.5% of an ionisation energy), and in none a value changed by over 0.2 eV or only one search found the ion.", "check_in_a_second_code": "Psi4 1.11 repeated ωB97M-V's single points for 56 small molecules drawn at random, from its own first guess and with no search for the electronic state. Of 99 adiabatic ionisation energies and affinities, 88 agree within 0.02 eV (about 0.2% of an ionisation energy, or 1% of an affinity), and 9 differ by over 0.1 eV. In 8 of those Psi4's total energies are the higher, as they would be if it stopped in a higher state. The median difference is 0.3 meV. ", "doubts": ["Some of these results are doubtful; see the notes after them."], "ionisation": {"vertical_ionisation_energy": {"eV": {"ωB97M-V": 8.36, "PBE0-D3(BJ)": 8.48, "r²SCAN-D4": 8.69, "B2GP-PLYP-D3(BJ)": 9.24}, "agreement": "They agree on its sign, and span 0.88 eV (11% of ωB97M-V's).", "of_which_eV": {"spin–orbit": 0.0}}, "adiabatic_ionisation_energy": {"eV": {"ωB97M-V": 7.57, "PBE0-D3(BJ)": 7.94, "r²SCAN-D4": 8.69, "B2GP-PLYP-D3(BJ)": 9.0}, "agreement": "They agree on its sign, and span 1.43 eV (19% of ωB97M-V's).", "of_which_eV": {"zero-point": -0.11, "spin–orbit": 0.0}}, "the_ion's_relaxation_from_the_neutral's_structure_in_ωB97M-V_eV": -0.69, "the_orbital_that_is_emptied_in_ωB97M-V": {"percent_on": {"Mn 3d": 74, "O 2p": 12, "C 2p": 11}, "rms_radius_Å": 1.4, "without_that_electron_it_is_a": "doublet"}}, "attachment": {"vertical_electron_affinity": {"eV": {"ωB97M-V": 1.47, "PBE0-D3(BJ)": 1.76, "r²SCAN-D4": 1.91, "B2GP-PLYP-D3(BJ)": 2.18}, "agreement": "They agree on its sign, and span 0.71 eV (48% of ωB97M-V's).", "of_which_eV": {"spin–orbit": 0.0}}, "adiabatic_electron_affinity": {"eV": {"ωB97M-V": 1.79, "PBE0-D3(BJ)": 2.11, "r²SCAN-D4": 2.33, "B2GP-PLYP-D3(BJ)": 1.82}, "agreement": "They agree on its sign, and span 0.54 eV (30% of ωB97M-V's).", "of_which_eV": {"zero-point": 0.03, "spin–orbit": 0.0}}, "anion's_vertical_detachment_energy": {"eV": {"ωB97M-V": 2.19, "PBE0-D3(BJ)": 2.46, "r²SCAN-D4": 2.59, "B2GP-PLYP-D3(BJ)": 2.09}, "agreement": "They agree on its sign, and span 0.50 eV (23% of ωB97M-V's).", "of_which_eV": {"spin–orbit": 0.0}}, "the_ion's_relaxation_from_the_neutral's_structure_in_ωB97M-V_eV": -0.29, "the_extra_electron's_orbital_in_the_relaxed_anion_in_ωB97M-V": {"percent_on": {"Mn 3d": 48, "C 2p": 27, "O 2p": 12, "C 2s": 5, "beyond the free atoms' filled and partly filled shells": 5}, "rms_radius_Å": 1.7, "without_that_electron_it_is_a": "singlet"}}, "breaking": {"a_threshold_is": "The least energy that an electron has to bring, for two parts at rest in their lowest forms. An ion can appear later than that, since no barrier or rate of breaking is calculated, and attachment happens only at the molecule's resonances, which aren't calculated either. A negative threshold means that the step gives out energy. To break a bond into neutrals or an ion pair, an electron usually has to excite the molecule first, which can take several eV more than the energy given. Only the breaks that are listed were calculated, and another, such as one within a ligand or the loss of H2 or HX, may need less.", "breaks": [{"parts": [{"species": "Mn(CO)4", "name": "tetracarbonylmanganese", "spins": {"Mn(CO)4": "doublet", "Mn(CO)4⁺": "quintet", "Mn(CO)4⁻": "triplet"}, "in_ωB97M-V_eV": {"adiabatic ionisation energy": 6.46, "adiabatic electron affinity": 1.96}}, {"species": "CH3", "name": "methyl radical", "spins": {"CH3": "doublet", "CH3⁺": "singlet", "CH3⁻": "singlet"}, "in_ωB97M-V_eV": {"adiabatic ionisation energy": 9.74, "adiabatic electron affinity": 0.05}}], "thresholds": [{"bond dissociation energy at 0 K": "MnMe(CO)4 → Mn(CO)4 + CH3", "eV": {"ωB97M-V": 2.34, "PBE0-D3(BJ)": 2.05, "r²SCAN-D4": 2.05, "B2GP-PLYP-D3(BJ)": 2.54}, "agreement": "They agree on its sign, and span 0.49 eV (21% of ωB97M-V's).", "of_which_eV": {"zero-point": -0.2, "spin–orbit": 0.0}}, {"dissociative ionisation": "e⁻ + MnMe(CO)4 → Mn(CO)4⁺ + CH3 + 2 e⁻", "eV": {"ωB97M-V": 8.8, "PBE0-D3(BJ)": 9.12, "r²SCAN-D4": 9.97, "B2GP-PLYP-D3(BJ)": 10.29}, "agreement": "They agree on its sign, and span 1.49 eV (17% of ωB97M-V's).", "of_which_eV": {"zero-point": -0.31, "spin–orbit": 0.0}, "dissociation_energy_of_MnMe(CO)4⁺_into_these_in_ωB97M-V_eV": 1.24}, {"dissociative ionisation": "e⁻ + MnMe(CO)4 → Mn(CO)4 + CH3⁺ + 2 e⁻", "eV": {"ωB97M-V": 12.08, "PBE0-D3(BJ)": 12.04, "r²SCAN-D4": 12.21, "B2GP-PLYP-D3(BJ)": 12.32}, "agreement": "They agree on its sign, and span 0.28 eV (2% of ωB97M-V's).", "of_which_eV": {"zero-point": -0.16, "spin–orbit": 0.0}, "dissociation_energy_of_MnMe(CO)4⁺_into_these_in_ωB97M-V_eV": 4.51}, {"dissociative attachment": "e⁻ + MnMe(CO)4 → Mn(CO)4⁻ + CH3", "eV": {"ωB97M-V": 0.38, "PBE0-D3(BJ)": -0.11, "r²SCAN-D4": -0.46, "B2GP-PLYP-D3(BJ)": -1.0}, "agreement": "They disagree on its sign, and span 1.38 eV (363% of ωB97M-V's).", "of_which_eV": {"zero-point": -0.21, "spin–orbit": 0.0}, "dissociation_energy_of_MnMe(CO)4⁻_into_these_in_ωB97M-V_eV": 2.17}, {"dissociative attachment": "e⁻ + MnMe(CO)4 → Mn(CO)4 + CH3⁻", "eV": {"ωB97M-V": 2.29, "PBE0-D3(BJ)": 2.12, "r²SCAN-D4": 2.18, "B2GP-PLYP-D3(BJ)": 2.59}, "agreement": "They agree on its sign, and span 0.47 eV (21% of ωB97M-V's).", "of_which_eV": {"zero-point": -0.23, "spin–orbit": 0.0}, "dissociation_energy_of_MnMe(CO)4⁻_into_these_in_ωB97M-V_eV": 4.07}, {"ion pair": "e⁻ + MnMe(CO)4 → Mn(CO)4⁺ + CH3⁻ + e⁻", "eV": {"ωB97M-V": 8.75, "PBE0-D3(BJ)": 9.19, "r²SCAN-D4": 10.1, "B2GP-PLYP-D3(BJ)": 10.33}, "agreement": "They agree on its sign, and span 1.58 eV (18% of ωB97M-V's).", "of_which_eV": {"zero-point": -0.34, "spin–orbit": 0.0}}]}, {"parts": [{"species": "MnMe(CO)3", "name": "tricarbonyl(methyl)manganese", "spins": {"MnMe(CO)3": "singlet", "MnMe(CO)3⁺": "sextet", "MnMe(CO)3⁻": "doublet"}, "in_ωB97M-V_eV": {"adiabatic ionisation energy": 6.37, "adiabatic electron affinity": 1.52}}, {"species": "CO", "name": "carbon monoxide", "spins": {"CO": "singlet", "CO⁺": "doublet"}, "in_ωB97M-V_eV": {"adiabatic ionisation energy": 14.21}, "notes": ["No form of CO⁻ was found that holds its electron and lies less than 1 eV above CO, in ωB97X-D3(BJ) and without zero-point energy."]}], "thresholds": [{"bond dissociation energy at 0 K": "MnMe(CO)4 → MnMe(CO)3 + CO", "eV": {"ωB97M-V": 1.25, "PBE0-D3(BJ)": 1.48, "r²SCAN-D4": 1.59, "B2GP-PLYP-D3(BJ)": 1.73}, "agreement": "They agree on its sign, and span 0.48 eV (38% of ωB97M-V's).", "of_which_eV": {"zero-point": -0.14, "spin–orbit": 0.0}}, {"dissociative ionisation": "e⁻ + MnMe(CO)4 → MnMe(CO)3⁺ + CO + 2 e⁻", "eV": {"ωB97M-V": 7.62, "PBE0-D3(BJ)": 8.26, "r²SCAN-D4": 9.54, "B2GP-PLYP-D3(BJ)": 9.19}, "agreement": "They agree on its sign, and span 1.92 eV (25% of ωB97M-V's).", "of_which_eV": {"zero-point": -0.27, "spin–orbit": 0.0}, "dissociation_energy_of_MnMe(CO)4⁺_into_these_in_ωB97M-V_eV": 0.05}, {"dissociative ionisation": "e⁻ + MnMe(CO)4 → MnMe(CO)3 + CO⁺ + 2 e⁻", "eV": {"ωB97M-V": 15.46, "PBE0-D3(BJ)": 15.46, "r²SCAN-D4": 15.42, "B2GP-PLYP-D3(BJ)": 15.75}, "agreement": "They agree on its sign, and span 0.33 eV (2% of ωB97M-V's).", "of_which_eV": {"zero-point": -0.13, "spin–orbit": 0.0}, "dissociation_energy_of_MnMe(CO)4⁺_into_these_in_ωB97M-V_eV": 7.9}, {"dissociative attachment": "e⁻ + MnMe(CO)4 → MnMe(CO)3⁻ + CO", "eV": {"ωB97M-V": -0.27, "PBE0-D3(BJ)": -0.33, "r²SCAN-D4": -0.38, "B2GP-PLYP-D3(BJ)": 1.0}, "agreement": "They disagree on its sign, and span 1.38 eV (511% of ωB97M-V's).", "of_which_eV": {"zero-point": -0.18, "spin–orbit": 0.0}, "dissociation_energy_of_MnMe(CO)4⁻_into_these_in_ωB97M-V_eV": 1.52}, {"ion pair": "e⁻ + MnMe(CO)4 → MnMe(CO)3⁻ + CO⁺ + e⁻", "eV": {"ωB97M-V": 13.94, "PBE0-D3(BJ)": 13.64, "r²SCAN-D4": 13.46, "B2GP-PLYP-D3(BJ)": 15.03}, "agreement": "They agree on its sign, and span 1.57 eV (11% of ωB97M-V's).", "of_which_eV": {"zero-point": -0.17, "spin–orbit": 0.0}}]}], "notes": ["In ωB97M-V the lowest dissociative ionisation here is e⁻ + MnMe(CO)4 → MnMe(CO)3⁺ + CO + 2 e⁻, at 7.62 eV. It's the lowest in the other methods too.", "In ωB97M-V the lowest dissociative attachment here is e⁻ + MnMe(CO)4 → MnMe(CO)3⁻ + CO, at -0.27 eV. Another is lower in r²SCAN-D4 and B2GP-PLYP-D3(BJ)."]}, "structures": [{"species": "MnMe(CO)4", "spin": "singlet", "in_ωB97X-D3(BJ)": {"parts": [{"part": "Mn", "count": 1, "Hirshfeld_charge_e": 0.07}, {"part": "Me", "count": 1, "distances_Å": {"Mn–C": 2.038}, "Hirshfeld_charge_e": -0.15}, {"part": "CO", "count": 2, "distances_Å": {"Mn–C": 1.864}, "Hirshfeld_charge_e": 0.05}, {"part": "CO", "count": 1, "distances_Å": {"Mn–C": 1.8}, "Hirshfeld_charge_e": 0.0}, {"part": "CO", "count": 1, "distances_Å": {"Mn–C": 1.845}, "Hirshfeld_charge_e": -0.02}], "angles_degrees": {"C–Mn–C": [85, 90, 95, 102, 163, 169]}, "zero_point_energy_eV": 1.91, "atoms_Å": "Mn 0.000 0.000 0.000; C -0.892 -0.946 1.570; H -1.279 -0.330 2.395; H -1.777 -1.337 1.012; H -0.381 -1.817 2.009; C -0.983 1.484 0.553; O -1.559 2.379 0.956; C 1.476 0.696 0.760; O 2.392 1.108 1.307; C 0.893 -1.617 -0.251; O 1.454 -2.603 -0.335; C 0.372 0.662 -1.682; O 0.605 1.074 -2.722"}}, {"species": "MnMe(CO)4⁺", "spin": "quartet", "⟨S²⟩_in_ωB97M-V": 3.87, "spins_relaxed": ["doublet", "quartet", "sextet"], "electronic_energies_of_other_low_spins_over_this_one_eV": {"doublet": {"ωB97M-V": 0.11, "PBE0-D3(BJ)": 0.01, "r²SCAN-D4": -0.4, "B2GP-PLYP-D3(BJ)": -0.15}, "sextet": {"ωB97M-V": -0.1, "PBE0-D3(BJ)": 0.14, "r²SCAN-D4": 0.68, "B2GP-PLYP-D3(BJ)": 0.01}}, "starts_relaxed": {"by the learned potential": 54, "by DFT": 6}, "in_ωB97X-D3(BJ)": {"parts": [{"part": "Mn", "count": 1, "Hirshfeld_charge_e": 0.21, "Hirshfeld_spin": 2.96}, {"part": "Me", "count": 1, "distances_Å": {"Mn–C": 2.028}, "Hirshfeld_charge_e": -0.06, "Hirshfeld_spin": -0.09}, {"part": "CO", "count": 2, "distances_Å": {"Mn–C": 2.025}, "Hirshfeld_charge_e": 0.21, "Hirshfeld_spin": 0.03}, {"part": "CO", "count": 1, "distances_Å": {"Mn–C": 2.238}, "Hirshfeld_charge_e": 0.24, "Hirshfeld_spin": 0.06}, {"part": "CO", "count": 1, "distances_Å": {"Mn–C": 2.063}, "Hirshfeld_charge_e": 0.18, "Hirshfeld_spin": 0.0}], "angles_degrees": {"C–Mn–C": [86, 89, 90, 95, 106, 147, 179]}, "zero_point_energy_eV": 1.803, "atoms_Å": "Mn 0.000 0.000 0.000; C -0.524 -0.865 1.758; H -0.726 -0.104 2.530; H -1.439 -1.465 1.613; H 0.274 -1.530 2.126; C -1.564 1.245 0.329; O -2.439 1.893 0.601; C 1.753 0.947 1.020; O 2.602 1.382 1.606; C 0.609 -1.852 -0.548; O 0.928 -2.908 -0.761; C 0.565 0.897 -1.770; O 0.902 1.400 -2.716"}}, {"species": "MnMe(CO)4⁻", "spin": "doublet", "⟨S²⟩_in_ωB97M-V": 0.76, "spins_relaxed": ["doublet", "quartet"], "starts_relaxed": {"by the learned potential": 22, "by DFT": 3}, "in_ωB97X-D3(BJ)": {"parts": [{"part": "Mn", "count": 1, "Hirshfeld_charge_e": -0.09, "Hirshfeld_spin": 0.67}, {"part": "Me", "count": 1, "distances_Å": {"Mn–C": 2.12}, "Hirshfeld_charge_e": -0.26, "Hirshfeld_spin": 0.03}, {"part": "CO", "count": 1, "distances_Å": {"Mn–C": 1.795}, "Hirshfeld_charge_e": -0.21, "Hirshfeld_spin": 0.03}, {"part": "CO", "count": 2, "distances_Å": {"Mn–C": 1.824}, "Hirshfeld_charge_e": -0.14, "Hirshfeld_spin": 0.14}, {"part": "CO", "count": 1, "distances_Å": {"Mn–C": 1.791}, "Hirshfeld_charge_e": -0.17, "Hirshfeld_spin": 0.0}], "angles_degrees": {"C–Mn–C": [84, 94, 98, 161, 164]}, "zero_point_energy_eV": 1.879, "atoms_Å": "Mn 0.000 0.000 0.000; C -0.805 -1.815 0.744; H -0.407 -1.991 1.763; H -0.534 -2.697 0.135; H -1.907 -1.805 0.824; C 0.903 1.539 -0.190; O 1.483 2.540 -0.325; C 1.441 -1.033 -0.429; O 2.317 -1.730 -0.724; C -0.809 -0.014 -1.597; O -1.348 -0.051 -2.626; C -1.343 0.772 0.964; O -2.233 1.219 1.554"}}], "notes_on_the_results": {"doubts": ["ωB97M-V lies 0.64 eV outside the other functionals' range for e⁻ + MnMe(CO)4 → MnMe(CO)3⁺ + CO + 2 e⁻ (and over 0.3 eV for the adiabatic ionisation energy and 3 more thresholds), so the main value is unsure. In smaller compounds of transition metals where it did so, CCSD(T) usually lay towards the others.", "The double hybrid lies 1.27 eV outside the other functionals' range for e⁻ + MnMe(CO)4 → MnMe(CO)3⁻ + CO (and over 0.6 eV for 1 more threshold). Either side may be wrong, as where one determinant describes a species badly.", "The methods disagree on the spin of MnMe(CO)4⁺: the doublet is lower in r²SCAN-D4 and B2GP-PLYP-D3(BJ), by up to 0.40 eV. The relaxed MnMe(CO)4⁺ is taken as the quartet in every method.", "The methods disagree on the spin of MnMe(CO)4⁺: the sextet is lower in ωB97M-V, by up to 0.10 eV. The relaxed MnMe(CO)4⁺ is taken as the quartet in every method.", "In the reference determinant of B2GP-PLYP-D3(BJ), MnMe(CO)4⁻ is a mixture of spins (⟨S²⟩ is 1.24, against 0.75 for a pure doublet), which makes B2GP-PLYP-D3(BJ) less sure.", "The quartet of Mn(CO)4 lies too close to its doublet to be sure of its spin.", "In the reference determinant of B2GP-PLYP-D3(BJ), Mn(CO)4 is a mixture of spins (⟨S²⟩ is 1.08, against 0.75 for a pure doublet), which makes B2GP-PLYP-D3(BJ) less sure.", "The methods disagree on the spin of Mn(CO)4⁺: the triplet is lower in r²SCAN-D4 and B2GP-PLYP-D3(BJ), by up to 0.14 eV. The relaxed Mn(CO)4⁺ is taken as the quintet in every method.", "The methods disagree on the spin of Mn(CO)4⁺: the singlet is lower in r²SCAN-D4, by up to 0.07 eV. The relaxed Mn(CO)4⁺ is taken as the quintet in every method.", "The methods disagree on the spin of MnMe(CO)3: the triplet is lower in PBE0-D3(BJ), by up to 0.04 eV. The relaxed MnMe(CO)3 is taken as the singlet in every method.", "The methods disagree on the spin of MnMe(CO)3⁺: the quartet is lower in r²SCAN-D4, by up to 0.16 eV. The relaxed MnMe(CO)3⁺ is taken as the sextet in every method.", "In the reference determinant of B2GP-PLYP-D3(BJ), MnMe(CO)3⁻ is a mixture of spins (⟨S²⟩ is 1.86, against 0.75 for a pure doublet), which makes B2GP-PLYP-D3(BJ) less sure.", "In r²SCAN-D4 the adiabatic ionisation energy is above the vertical one, by up to 0.11 eV in electronic energy, which a method's own lowest structures and states couldn't give. These are single points on ωB97X-D3(BJ)'s, so at least one of the two values is poor there.", "In B2GP-PLYP-D3(BJ) the vertical affinity is above the adiabatic one, by up to 0.39 eV in electronic energy, which a method's own lowest structures and states couldn't give. These are single points on ωB97X-D3(BJ)'s, so at least one of the two values is poor there."]}, "run_times": ["ωB97X-D3(BJ) relaxations of a neutral species, with its vibrations, and its single points in four functionals and with spin–orbit coupling, and its ions at that structure, its Hartree–Fock orbitals and its dipole in small fields, in PySCF, 3 runs (9 to 13 atoms): 1,240 to 2,385 s each on 8 vCPUs (AMD EPYC, Intel Xeon).", "search over the ions' shapes, conformers and spins, with the learned potential OrbMol-v2, 4 runs (4 to 13 atoms): 24 to 112 s each on 4 vCPUs (AMD EPYC).", "ωB97X-D3(BJ) relaxations of a cation, with its vibrations, and its single points in four functionals and with spin–orbit coupling, in PySCF, 3 runs (9 to 13 atoms): 1,369 to 2,219 s each on 8 vCPUs (AMD EPYC).", "ωB97X-D3(BJ) relaxations of an anion, with its vibrations, and its single points in four functionals and with spin–orbit coupling, in PySCF, 3 runs (9 to 13 atoms): 2,239 to 4,107 s each on 8 vCPUs (AMD EPYC).", "ωB97X-D3(BJ) relaxations of a neutral species, with its vibrations, and its single points in four functionals and with spin–orbit coupling, and its ions at that structure, its Hartree–Fock orbitals and its dipole in small fields, in PySCF, 2 runs (2 to 4 atoms): 21 to 35 s each on 4 vCPUs (AMD EPYC).", "ωB97X-D3(BJ) relaxations of a cation, with its vibrations, and its single points in four functionals and with spin–orbit coupling, in PySCF, 2 runs (2 to 4 atoms): 17 to 26 s each on 4 vCPUs (AMD EPYC).", "ωB97X-D3(BJ) relaxations of an anion, with its vibrations, and its single points in four functionals and with spin–orbit coupling, in PySCF (4 atoms): 29 s on 4 vCPUs (AMD EPYC).", "search over shapes, conformers and spins, with the learned potential OrbMol-v2 (11 atoms): 47 s on 4 vCPUs (AMD EPYC).", "ωB97X-D3(BJ) relaxations of an anion, in PySCF (2 atoms): 14 s on 4 vCPUs (AMD EPYC)."]}